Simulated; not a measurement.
{"formula": "Hf4GeC3", "space_group": "P6_3/mmc", "property": "band gap", "method": {"name": "HSE06, without phonons or spin–orbit coupling", "program": "dft", "known_error": "In our tests HSE06 closed several narrow gaps, of up to 0.3 eV, and an optical one of 0.75 eV. A zero can also be false where the real crystal has a lower symmetry."}, "structure": {"cell": {"a": 3.306, "c": 23.977}, "sites": [["Hf", "4e", 0, 0, 0.162], ["Hf", "4f", "1/3", "2/3", 0.0539], ["Ge", "2c", "1/3", "2/3", 0.25], ["C", "2a", 0, 0, 0], ["C", "4f", "1/3", "2/3", 0.6135]], "relaxed_in": "r²SCAN", "starting_structure": "a guess, made by putting other elements into another crystal's structure, and relaxing or resizing it with learned potentials"}, "values": {"band_gap_eV": 0.0}, "ground_state": {"method": "r²SCAN", "program": "dft", "energy_above_hull_meV_per_atom": 0, "band_gap_eV": 0.0, "band_gap_with_spin_orbit_eV": 0.0, "magnetic_order": "none"}, "run_times": {"this_property": ["HSE06 single point with band energies (16 atoms, 128 k-points, bands at 5 k-points): 80 s on 16 vCPUs (AMD EPYC)."]}}